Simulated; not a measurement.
{"formula": "PbInI3", "space_group": "R-3", "property": "electric field gradients and quadrupole couplings", "method": {"name": "r²SCAN+rVV10", "program": "dft", "known_error": "In our tests on 74 crystals, 83 quadrupole couplings of various elements lay typically 10% from the measured ones, and within 25% four times in five, though small ones can be far off."}, "notes": ["The gradients are for atoms at rest. Vzz is the tensor's principal value of largest size. A coupling is the size of eQVzz/h, for the isotope's tabulated quadrupole moment Q (Stone, IAEA, INDC(NDS)-0833, 2021).", "Spin–orbit coupling is left out, which can move the gradients at and beside Pb, In and I. In our tests it moved some heavy elements' by next to nothing, and Bi's in Bi₂Se₃ by over half.", "We haven't compared a gradient at Pb with measurement, so the known error doesn't cover it.", "The remaining notes are on the crystal's structure and ground state.", "Without spin–orbit coupling, the gap in r²SCAN+rVV10 of a compound of Pb, Bi or Po can be far wider than the real one, as it is in PbTe and Bi₂Te₃.", "With spin–orbit coupling a gap in r²SCAN+rVV10 is usually too narrow, so it needn't be nearer the real one than the gap without."], "caution": "The crystal's structure or ground state is in some doubt; see the notes after the results.", "values": {"sites": {"Pb": {"Vzz_1e21_V_per_m2": -0.48, "asymmetry": 0.0}, "In": {"Vzz_1e21_V_per_m2": -0.51, "asymmetry": 0.0, "isotope": "115In", "quadrupole_coupling_size_MHz": 9.54, "highest_NQR_line_MHz": 1.59}, "I": {"Vzz_1e21_V_per_m2": -21.6, "asymmetry": 0.36, "Vzz_axis": "at 86° to its shortest bond (to Pb)", "isotope": "127I", "quadrupole_coupling_size_MHz": 359, "highest_NQR_line_MHz": 105}}}, "structure": {"cell": {"a": 8.085, "c": 23.664}, "sites": [["Pb", "6c", 0, 0, 0.1642], ["In", "6c", 0, 0, 0.3453], ["I", "18f", 0.0042, 0.3575, 0.4198]], "relaxed_in": "r²SCAN+rVV10", "starting_structure": "a calculated one, made by putting other elements into a structure from the Materials Project or the Crystallography Open Database and relaxing it with the learned potential PET-OMat"}, "ground_state": {"method": "r²SCAN+rVV10", "program": "dft", "energy_above_hull_meV_per_atom": 55, "magnetic_order": "none"}, "notes_on_the_results": {"notes": ["By Löwdin's projections, I's p orbital along the axis of Vzz holds 1.88 electrons, and the two across it 1.69 each on average. These counts move charge from anions to cations, so they compare only between sites with like neighbours, and to about 0.03 electron. In our tests an imbalance of under 0.2 electron followed the gradient poorly.", "The remaining notes are on the crystal's structure and ground state.", "Another structure of this formula, one built by analogy in space group Cmcm, lies 42 meV per atom below the crystal."]}, "run_times": {"this_property": ["r²SCAN+rVV10 single point with electric field gradients (10 atoms, 98 k-points): 53 s on 4 vCPUs (Intel Xeon).", "r²SCAN+rVV10 single point (10 atoms, 98 k-points): 1.8 min on 4 vCPUs (Intel Xeon).", "Together these used 11 vCPU-minutes."]}}